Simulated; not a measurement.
{"formula": "Y2ScIr2", "space_group": "C2/m", "property": "Bader charges", "method": {"name": "r²SCAN, with Bader's analysis of the density", "program": "our DFT code", "known_error": "In our tests on over 100 crystals, our DFT code's and VASP's mean charges of an element differed by 0.01 e in the median, and by about 0.3 e at most, in perchlorates, where our DFT code's match a calculation with all the electrons."}, "notes": ["Sites are numbered by element in the order of the structure's list, and are given only where an element's atoms differ by 0.05 e or more.", "A Bader charge is not an oxidation state: in a salt it's usually smaller, and in an alloy it also counts how the atoms share the space.", "Our own script averages the atoms' charges, and gives any maximum of the density on a bond between two like atoms of a non-metal or metalloid to those atoms.", "Electrons between the atoms, as in an electride, count as an atom's unless the density has a maximum there.", "The values leave out spin–orbit coupling."], "structure": {"cell": {"a": 11.438, "b": 4.196, "c": 10.36, "beta": 118.41}, "sites": [["Y", "4i", 0.0242, 0, 0.1919], ["Y", "4i", 0.1816, 0, 0.5962], ["Sc", "4i", 0.2901, 0, 0.1277], ["Ir", "4i", 0.3641, 0, 0.9174], ["Ir", "4i", 0.4705, 0, 0.6075]], "relaxed_in": "r²SCAN", "starting_structure": "a calculated one from the Alexandria database"}, "values": {"mean_charges_e": {"Y": 1.63, "Sc": 1.44, "Ir": -2.35}, "charges_of_unlike_sites_e": {"Ir1": -2.41, "Ir2": -2.3}, "mean_basin_volumes_Å3": {"Y": 16.3, "Sc": 11.4, "Ir": 32.7}}, "ground_state": {"method": "r²SCAN", "program": "our DFT code", "energy_above_hull_meV_per_atom": 57, "magnetic_order": "none"}, "run_times": {"this_property": ["Our DFT code, r²SCAN single point with Bader charges (10 atoms, 480 k-points): 15 s on 16 vCPUs (AMD EPYC)."]}}